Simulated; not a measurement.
{"formula": "GdYSe2F2", "space_group": "P4mm", "property": "orbital make-up of the electronic states", "method": {"name": "r²SCAN, with Löwdin's projections of the states", "program": "our DFT code", "known_error": "In our tests on 61 crystals, our DFT code and VASP agreed within 0.05 eV on a centre and 1 point on a share nine times in ten, but another choice of orbitals often changes a share by 10 to 60% of itself, and typically moves a centre by 0.1 eV, or by 0.3 for an early metal's d and 0.7 for a metal's p."}, "notes": ["Our DFT code projects the states on free atoms' orbitals, made orthogonal by Löwdin's method, and our own script averages over energy, so counts and shares are approximate.", "A shell's centre is the mean energy of the middle 80% of its filled states, over all its element's atoms, and its marks are the means around their 10% and 90% points. Its count includes its share of the bonds, so a formally empty shell has one too.", "What a shell has below the lowest energy that is counted, as in the 2s bands of N, O and F, is left out, so its count can be short.", "r²SCAN puts Gd's filled 4f states about 3 eV too high, and its empty ones too low.", "Energies are from the valence-band top, and states are counted down to −12 eV. A shell may have gaps between its marks, so its centre is a mean and needn't be a level. Weight in a distant band can pull a mark far out, and the centre too.", "The shares of the highest filled and the lowest empty state are means over any states that are degenerate with them. Those within 0.3 eV can differ, since a flatter band nearby can outweigh that state.", "The rest of the states lies in shells that aren't named, such as most elements' outer s, or in no orbital, as between the atoms. Most metals' empty p shells aren't projected on, so their neighbours' counts and shares take in part of that weight.", "The d shells of Gd and Y are wide enough to take in part of the neighbours' states, so their weight in the filled states can be too high.", "These states are calculated without spin–orbit coupling, which would split Gd 4f and Se 4p.", "The remaining notes are on the crystal's structure and ground state.", "The gap in r²SCAN is typically 20 to 30% too narrow, by our tests.", "r²SCAN can choose the wrong magnetic order, or give one to a crystal that really has none."], "structure": {"cell": {"a": 3.903, "c": 7.093}, "sites": [["Gd", "1a", 0, 0, 0], ["Y", "1b", 0.5, 0.5, 0.4316], ["Se", "1a", 0, 0, 0.5698], ["Se", "1b", 0.5, 0.5, 0.8606], ["F", "2c", 0.5, 0, 0.2189]], "relaxed_in": "r²SCAN", "starting_structure": "a calculated one from the Open Quantum Materials Database"}, "values": {"filled_shells": {"Gd 5d": {"electrons_per_atom": 1.4, "centre_eV": -3.35, "lower_mark_eV": -8.5, "upper_mark_eV": -0.9}, "Gd 4f": {"electrons_per_atom": 7.1, "centre_eV": -4.83, "lower_mark_eV": -5.0, "upper_mark_eV": -4.7}, "Y 4d": {"electrons_per_atom": 1.4, "centre_eV": -3.37, "lower_mark_eV": -8.7, "upper_mark_eV": -0.9}, "Se 4p": {"electrons_per_atom": 4.6, "centre_eV": -1.95, "lower_mark_eV": -3.5, "upper_mark_eV": -0.6}, "F 2p": {"electrons_per_atom": 5.6, "centre_eV": -6.29, "lower_mark_eV": -7.0, "upper_mark_eV": -5.2}}, "shares_within_0.3_eV_of_the_valence_band_top_percent": {"Se 4p": 84, "Y 4d": 4, "Gd 5d": 4, "F 2p": 2, "Gd 4f": 2, "the rest": 5}, "shares_within_0.3_eV_of_the_conduction_band_bottom_percent": {"Gd 5d": 45, "Y 4d": 31, "Gd 4f": 14, "Se 4p": 2, "the rest": 9}, "shares_of_the_highest_filled_state_percent": {"Se 4p": 89, "Y 4d": 3, "Gd 4f": 3, "Gd 5d": 3, "F 2p": 1, "the rest": 2}, "shares_of_the_lowest_empty_state_percent": {"Gd 5d": 47, "Y 4d": 37, "Gd 4f": 6, "the rest": 9}}, "ground_state": {"method": "r²SCAN", "program": "our DFT code", "energy_above_hull_meV_per_atom": 20, "magnetic_order": "antiferromagnetic"}, "run_times": {"this_property": ["Our DFT code, r²SCAN single point with density of states (12 atoms, 112 k-points, 896-point k-mesh for the density of states, spin-polarised): 91 s on 16 vCPUs (Intel Xeon)."]}}